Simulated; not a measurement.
{"formula": "CaAu3Ge2", "space_group": "C2/m", "property": "relaxed structure and formation energy", "method": {"name": "r²SCAN", "program": "dft", "known_error": "On alloys and other crystals with few anions or none in our tests, it missed measured formation enthalpies by 0.05 eV per atom and volumes by 1.5% on average. Its competing phases and elements may have used any of our builds. Put on one zero, their energies agreed within 0.13 meV per atom in nine of ten, but about one magnetic run in fifty ended in another state."}, "notes": ["A learned potential took the relaxation's first steps, and DFT finished it. No distortion of lower symmetry was looked for, except any that an order of spins or orbitals brings, so the crystal may be unstable against one.", "The values with spin–orbit coupling rest on a further run, with no atom moved. All the others leave it out.", "The hull is built from a list of measured and predicted phases of these elements, in the same method. Most of those were relaxed by a learned potential and then loosely by DFT, which in a few left the potential's cell as it was.", "In our tests the cohesive energies of 22 transition metals missed by 0.4 eV per atom on average, and a compound carries its elements' errors in proportion.", "The states at the Fermi level are averaged over about 0.1 eV.", "A label such as Au1 counts that element's sites, in the structure's order.", "The formation energy is relative to fcc Ca, fcc Au and diamond Ge."], "structure": {"cell": {"a": 16.114, "b": 4.502, "c": 6.836, "beta": 108.94}, "sites": [["Ca", "4i", 0.1238, 0, 0.1871], ["Au", "4i", 0.0637, 0, 0.7102], ["Au", "4i", 0.3132, 0, 0.0443], ["Au", "4i", 0.3572, 0, 0.4849], ["Ge", "4i", 0.226, 0, 0.6683], ["Ge", "4i", 0.4907, 0, 0.1922]], "relaxed_in": "r²SCAN", "before_relaxation": {"source": "a calculated one from the Alexandria database", "space_group": "C2/m", "cell": {"a": 16.218, "b": 4.56, "c": 6.876, "beta": 108.17}, "sites": [["Ca", "4i", 0.124, 0, 0.1854], ["Au", "4i", 0.063, 0, 0.7065], ["Au", "4i", 0.3127, 0, 0.0488], ["Au", "4i", 0.3592, 0, 0.4904], ["Ge", "4i", 0.2266, 0, 0.6702], ["Ge", "4i", 0.49, 0, 0.1921]]}}, "values": {"formation_energy_eV_per_atom": -0.375, "energy_above_hull_meV_per_atom": 59, "cohesive_energy_eV_per_atom": 3.73, "band_gap_eV": 0.0, "states_at_fermi_level_per_eV_per_atom": 0.32, "unenhanced_sommerfeld_coefficient_mJ_per_K2_per_mol_of_atoms": 0.75, "density_g_per_cm3": 10.99, "volume_Å3_per_atom": 19.54, "magnetic_order": "none", "formation_energy_with_spin_orbit_eV_per_atom": -0.381, "band_gap_with_spin_orbit_eV": 0.0, "states_at_fermi_level_with_spin_orbit_per_eV_per_atom": 0.32, "dimensions_of_bonding": 3, "is_polar": false, "nearest_neighbours_Å": {"Au–Ge": 2.5, "Ca–Au": 3.08}, "neighbours": {"Ca": "7 Au at 3.08 to 3.49 Å and 7 Ge at 3.12 to 3.48 Å", "Au1": "3 Ge (2 at 2.58 and 1 at 2.72 Å), 5 Au (1 at 2.94, 2 at 3.09 and 2 at 3.11 Å) and 2 Ca at 3.08 and 3.32 Å", "Au2": "4 Ge (1 at 2.50, 1 at 2.71 and 2 at 3.18 Å), 5 Au (1 at 2.86, 2 at 2.96 and 2 at 3.11 Å) and 3 Ca (2 at 3.11 and 1 at 3.49 Å)", "Au3": "4 Ge (2 at 2.66, 1 at 2.71 and 1 at 2.79 Å), 3 Au (1 at 2.86 and 2 at 3.09 Å) and 2 Ca at 3.12 Å", "Ge1": "7 Au (5 at 2.50 to 2.79 and 2 at 3.18 Å) and 3 Ca (1 at 3.16 and 2 at 3.22 Å)", "Ge2": "4 Au (2 at 2.58 and 2 at 2.71 Å), 1 Ge at 2.74 Å and 4 Ca (2 at 3.12 and 2 at 3.48 Å) [1 more Au at 3.38 Å]"}, "shortest_distances_of_other_pairs_Å": {"Ca–Ca": 3.98}, "lowest_mixture_of_other_formulas": [{"formula": "Ca3Au9Ge2", "space_group": "Pnnm", "share_of_atoms": 0.778, "formation_energy_eV_per_atom": -0.557, "structure_is_from": "the Materials Project"}, {"formula": "Ge", "share_of_atoms": 0.222}], "energy_above_that_mixture_meV_per_atom": 59}, "notes_on_the_results": {"notes": ["Another structure of this formula, one from Alexandria in space group C2/m too but with its atoms arranged differently, lies 10 meV per atom below the crystal. That structure has a formation energy of −0.384 eV per atom and 20.1 Å³ per atom, and is listed with 18 atoms in its primitive cell. On its own mesh of k-points, that structure's gap is zero in r²SCAN.", "No lower state came from starting with parallel spins."]}, "run_times": {"relaxation_and_ground_state": ["The learned potential PET-MAD, first guess at the structure, which DFT may not use (12 atoms): 11 s on 4 vCPUs (AMD EPYC).", "r²SCAN single point, 2 runs (12 atoms): 19 s (160 k-points, light settings) and 22 s (48 k-points, spin-polarised) on 4 vCPUs (AMD EPYC).", "r²SCAN single point, 3 runs (12 atoms): from 13 s (160 k-points, spin-polarised, light settings) to 17 s (432 k-points) on 16 vCPUs (AMD EPYC), summing to 43 s.", "r²SCAN relaxation, 2 runs (12 atoms): 26 s (200 k-points, 8 steps) and 30 s (432 k-points, 5 steps) on 16 vCPUs (AMD EPYC).", "r²SCAN single point with band energies (12 atoms, 200 k-points, bands at 282 k-points): 19 s on 16 vCPUs (AMD EPYC).", "r²SCAN single point with density of states (12 atoms, 100 k-points, 800-point k-mesh for the density of states): 15 s on 16 vCPUs (AMD EPYC).", "r²SCAN+SOC single point with density of states (12 atoms, 100 k-points, 800-point k-mesh for the density of states): 72 s on 16 vCPUs (AMD EPYC).", "Together these used 58 vCPU-minutes."]}}